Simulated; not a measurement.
{"material": "amorphous SiO₂/largely crystalline HfO₂ with an oxide layer of 75% Rb and 25% Nb", "family": "dipole layers between amorphous silica and largely crystalline hafnia", "design": {"dopant": "Nb", "codopant": "Rb", "share": 75}, "added_cations_1e14_per_cm2": {"Nb": 1.81, "Rb": 5.44}, "method": "Learned potentials made this structure. NEP89 quenched the two films, and PET-MAD relaxed them, and then, with every mass set to 25 u, melted the middle of the stack at 5000 K, held it at 3200 K for 4.5 ps, cooled it to 1400 K in 9 ps and then to 100 K, and relaxed it. r²SCAN at 500 eV (PAW, Γ point, dipole correction) then relaxed it for up to 12 steps, towards 0.12 eV/Å. Atoms tagged 0 stayed where the potentials put them, and those tagged 2 moved as one body. The undoped stacks' and crystalline oxides' values were calculated beforehand in the DFT code, with the same PAW files. A threshold shift is the vacuum step of a blank, which is the same stack with a layer of HfO₂, less this stack's.", "check_against_measurements": "This method missed its check: for six elements, differences between mean shifts were 0.32 V off, where 0.25 was allowed and predicting no change gives 0.44. That supports a large change's direction, and not its size. The other quantities are unchecked. No measured shift was compared for Nb. No measured shift was compared for Rb.", "limits": "There is no silicon channel, gate metal or fixed charge, and the layer was put at the interface by hand. The potentials have no explicit long-range electrostatics. PET-MAD's energies favour large dipoles more than r²SCAN's do, so it probably exaggerates differences between layers. The slab's free faces can set its gap. The melt's height is fixed by an assumed volume for each oxide, which the added thickness mostly repeats.", "note": "This is one small glass. Its step scatters from glass to glass by 0.6 to 1.2 V, depending on the layer, so only the mean of many is a prediction. A state's shares are as the DFT code divides it among the atoms, and another division would give other shares.", "zero_of_the_shifts": "The blank only adds HfO₂ to HfO₂, which should shift nothing, yet its vacuum step lies 0.26 ± 0.05 V from that of the stack with no layer, for an unknown cause. So the zero of these shifts is unsure by about that much, and those from the blank were mostly more negative than the measured ones.", "threshold_shift_of_all_cells_V": {"mean": -1.664, "standard_error": 0.115, "cells": 126, "mean_from_the_stack_with_no_layer": -1.396}, "r2SCAN": {"vacuum_step_hafnia_less_silica_eV": -0.587, "slab_gap_eV": 2.627, "highest_filled_state_shares": {"Si": 0.05, "O": 0.94, "Hf": 0.0, "Nb": 0.0, "Rb": 0.01}, "lowest_empty_state_shares": {"Si": 0.02, "O": 0.32, "Hf": 0.01, "Nb": 0.65, "Rb": 0.0}, "threshold_shift_V": -0.939, "largest_force_left_eV_per_angstrom": 0.059, "dopants": {"Nb": {"effective_coordination_number": 4.27, "oxygen_bond_angstrom": 1.906, "share_of_its_oxygens_on_Si": 0.62, "share_of_its_oxygens_on_Hf": 0.12}, "Rb": {"effective_coordination_number": 6.0, "oxygen_bond_angstrom": 2.968, "share_of_its_oxygens_on_Si": 0.79, "share_of_its_oxygens_on_Hf": 0.28}}, "Si_O_Si_bridges": 42, "oxygens_on_one_Si": 12, "O_O_bonds": 0}, "structure_from_the_learned_potentials": {"cell_angstrom": [10.5, 10.5, 30.0], "elements": "Si Si O O Si O Si O Si Si O O O O O O Si O O Si O O Si O O O O O Si O O O O Si O O Si Si O O Si O Si Si O O Si Si O O O O O O Si O O O O O O O Si O O Si O Si Si O O Si O O O Hf Hf O Hf Hf O Hf Hf O O O O O O Hf O O O O O O O O O Hf Hf O O O Hf Hf O O O Hf O O O O Hf O Hf O O Hf Hf O Hf Hf Hf Hf O O O O O Hf O Hf O O O O O Hf O O O Hf O O O Nb Rb O Rb Rb Rb O Rb Nb Rb O O O", "tags": "1010111100011110001000011011000000011001111000111010100111000110000100011122122211121221221112212221211211121222212111221211212111222211212111221111111111111111", "positions_angstrom": [[3.191, 4.808, 12.11], [3.743, 7.962, 6.42], [7.967, 10.288, 14.99], [6.683, 7.696, 8.315], [7.424, 9.101, 15.925], [1.204, 7.693, 9.81], [7.009, 6.894, 12.172], [2.639, 5.56, 9.365], [7.82, 4.75, 7.473], [2.595, 2.684, 7.749], [5.491, 1.182, 6.586], [7.407, 0.589, 12.518], [5.795, 6.981, 13.322], [5.331, 9.574, 13.03], [6.154, 9.854, 10.478], [7.615, 5.301, 8.991], [2.109, 6.927, 8.729], [10.08, 1.79, 8.586], [6.211, 6.7, 10.742], [6.416, 6.373, 9.199], [4.412, 10.348, 8.548], [3.906, 3.559, 8.069], [4.159, 0.345, 7.012], [7.552, 8.45, 12.2], [8.032, 5.743, 12.434], [9.396, 4.462, 7.31], [4.68, 5.929, 15.875], [4.421, 1.293, 10.932], [6.806, 7.455, 6.703], [1.114, 6.364, 7.597], [6.284, 1.548, 9.083], [2.072, 2.208, 9.186], [2.573, 7.153, 5.568], [4.028, 4.717, 9.19], [5.128, 5.672, 8.537], [2.597, 6.43, 12.278], [0.097, 8.833, 9.458], [6.64, 1.864, 7.517], [7.368, 5.939, 6.448], [4.28, 4.697, 13.373], [0.201, 10.051, 12.026], [8.473, 7.859, 15.955], [8.441, 0.811, 13.794], [9.496, 8.738, 6.775], [3.752, 9.564, 6.12], [1.523, 3.654, 7.076], [6.615, 9.764, 12.005], [0.858, 1.154, 9.503], [4.225, 4.466, 10.802], [0.493, 5.216, 5.38], [5.97, 8.59, 15.416], [6.892, 3.44, 7.24], [8.503, 2.293, 14.299], [9.544, 8.254, 8.336], [1.056, 6.641, 6.005], [0.714, 7.635, 15.322], [9.897, 9.209, 10.867], [0.741, 0.884, 11.133], [3.296, 7.754, 7.984], [2.926, 1.389, 6.859], [8.011, 1.134, 7.12], [9.868, 0.194, 13.234], [3.77, 4.956, 14.926], [10.473, 7.84, 5.823], [5.292, 7.533, 6.087], [9.605, 1.288, 7.092], [10.063, 10.273, 6.71], [5.203, 0.535, 9.825], [0.107, 3.94, 6.372], [7.954, 8.522, 6.233], [10.096, 2.412, 5.983], [5.202, 8.302, 14.032], [4.881, 1.659, 18.179], [8.513, 9.006, 20.625], [1.897, 4.029, 22.803], [8.616, 0.528, 24.185], [7.184, 5.695, 19.32], [4.615, 7.534, 22.61], [3.37, 0.53, 24.194], [6.031, 2.28, 23.084], [2.019, 1.995, 17.449], [1.324, 1.686, 19.314], [3.627, 3.077, 17.542], [9.867, 4.032, 22.599], [0.514, 2.303, 21.06], [9.866, 0.531, 22.603], [4.666, 2.284, 24.561], [5.103, 9.225, 20.251], [4.616, 0.534, 22.607], [0.783, 5.78, 23.085], [9.752, 5.379, 16.326], [8.625, 5.811, 20.764], [2.69, 5.041, 17.507], [9.865, 7.532, 22.6], [1.896, 7.532, 22.804], [5.207, 4.619, 18.571], [9.914, 2.283, 24.559], [7.474, 9.281, 24.608], [7.473, 5.776, 24.614], [6.991, 8.871, 19.2], [6.031, 9.28, 23.087], [8.146, 4.109, 18.874], [5.978, 5.622, 20.948], [2.223, 2.281, 24.62], [9.878, 7.422, 20.366], [8.901, 0.604, 20.679], [3.335, 6.065, 19.958], [2.224, 9.281, 24.619], [10.107, 0.678, 19.13], [3.368, 7.531, 24.196], [7.145, 0.53, 22.793], [4.616, 4.038, 22.609], [1.896, 0.531, 22.806], [1.042, 8.734, 20.724], [0.783, 2.28, 23.088], [5.426, 2.504, 20.918], [4.221, 6.415, 17.818], [8.287, 2.4, 20.986], [9.915, 9.277, 24.559], [8.62, 7.527, 24.186], [9.458, 3.889, 20.498], [7.472, 2.278, 24.608], [4.988, 0.852, 19.956], [3.01, 8.707, 20.065], [0.782, 9.28, 23.088], [1.594, 5.186, 19.193], [7.146, 4.03, 22.794], [3.763, 3.457, 15.566], [0.332, 3.655, 18.961], [3.586, 8.229, 14.354], [7.142, 7.528, 22.801], [3.368, 4.03, 24.195], [9.914, 5.778, 24.556], [8.619, 4.028, 24.184], [0.633, 5.729, 20.924], [2.891, 3.352, 19.618], [4.665, 5.781, 24.571], [7.002, 0.381, 19.754], [2.222, 5.781, 24.615], [4.489, 4.331, 20.527], [8.482, 7.336, 18.706], [1.951, 3.862, 12.242], [4.667, 9.283, 24.565], [6.028, 5.778, 23.092], [7.243, 9.657, 17.417], [3.17, 8.102, 18.261], [0.472, 6.836, 18.486], [2.008, 7.439, 13.8], [0.614, 3.268, 15.064], [5.95, 7.212, 18.484], [10.247, 4.931, 10.798], [7.768, 1.917, 17.306], [6.578, 3.201, 11.7], [1.264, 9.005, 12.74], [7.331, 4.954, 14.963], [10.034, 7.032, 16.732], [3.093, 1.361, 13.089], [0.97, 10.117, 8.946], [2.331, 5.735, 14.742], [2.897, 0.249, 19.838]]}, "structure_after_r2SCAN": {"cell_angstrom": [10.5, 10.5, 30.0], "elements": "Si Si O O Si O Si O Si Si O O O O O O Si O O Si O O Si O O O O O Si O O O O Si O O Si Si O O Si O Si Si O O Si Si O O O O O O Si O O O O O O O Si O O Si O Si Si O O Si O O O Hf Hf O Hf Hf O Hf Hf O O O O O O Hf O O O O O O O O O Hf Hf O O O Hf Hf O O O Hf O O O O Hf O Hf O O Hf Hf O Hf Hf Hf Hf O O O O O Hf O Hf O O O O O Hf O O O Hf O O O Nb Rb O Rb Rb Rb O Rb Nb Rb O O O", "tags": "1010111100011110001000011011000000011001111000111010100111000110000100011122122211121221221112212221211211121222212111221211212111222211212111221111111111111111", "positions_angstrom": [[3.243, 4.77, 12.061], [3.743, 7.962, 6.42], [7.981, 10.293, 14.804], [6.683, 7.696, 8.315], [7.52, 9.074, 15.743], [1.206, 7.699, 9.799], [7.117, 6.862, 12.11], [2.641, 5.559, 9.363], [7.82, 4.75, 7.473], [2.595, 2.684, 7.749], [5.491, 1.182, 6.586], [7.58, 0.546, 12.312], [5.968, 6.972, 13.299], [5.5, 9.546, 12.932], [6.226, 9.802, 10.371], [7.615, 5.301, 8.991], [2.109, 6.927, 8.729], [10.08, 1.79, 8.586], [6.216, 6.676, 10.742], [6.416, 6.373, 9.199], [4.412, 10.348, 8.548], [3.906, 3.559, 8.069], [4.159, 0.345, 7.012], [7.685, 8.401, 12.061], [8.149, 5.707, 12.32], [9.396, 4.462, 7.31], [4.87, 5.925, 15.69], [4.488, 1.217, 10.966], [6.806, 7.455, 6.703], [1.114, 6.364, 7.597], [6.284, 1.548, 9.083], [2.072, 2.208, 9.186], [2.573, 7.153, 5.568], [4.028, 4.717, 9.19], [5.128, 5.672, 8.537], [2.624, 6.374, 12.145], [0.107, 8.841, 9.447], [6.64, 1.864, 7.517], [7.368, 5.939, 6.448], [4.421, 4.74, 13.226], [0.29, 10.055, 11.99], [8.548, 7.825, 15.662], [8.525, 0.806, 13.643], [9.496, 8.738, 6.775], [3.752, 9.564, 6.12], [1.523, 3.654, 7.076], [6.752, 9.716, 11.878], [0.867, 1.148, 9.486], [4.246, 4.397, 10.755], [0.493, 5.216, 5.38], [6.01, 8.622, 15.354], [6.892, 3.44, 7.24], [8.542, 2.303, 14.111], [9.544, 8.254, 8.336], [1.056, 6.641, 6.005], [0.791, 7.6, 15.129], [9.926, 9.246, 10.849], [0.778, 0.903, 11.104], [3.296, 7.754, 7.984], [2.926, 1.389, 6.859], [8.011, 1.134, 7.12], [9.995, 0.195, 13.224], [3.932, 4.96, 14.778], [10.473, 7.84, 5.823], [5.292, 7.533, 6.087], [9.605, 1.288, 7.092], [10.063, 10.273, 6.71], [5.239, 0.496, 9.816], [0.107, 3.94, 6.372], [7.954, 8.522, 6.233], [10.096, 2.412, 5.983], [5.311, 8.291, 13.945], [5.045, 1.584, 17.911], [8.711, 8.96, 20.334], [2.027, 3.961, 22.5], [8.747, 0.46, 23.882], [7.34, 5.634, 19.037], [4.746, 7.465, 22.307], [3.5, 0.462, 23.892], [6.161, 2.211, 22.782], [2.196, 1.936, 17.151], [1.475, 1.606, 18.996], [3.803, 3.019, 17.302], [9.998, 3.964, 22.296], [0.62, 2.183, 20.743], [9.997, 0.462, 22.3], [4.796, 2.215, 24.258], [5.247, 9.157, 20.013], [4.746, 0.465, 22.304], [0.914, 5.712, 22.782], [9.825, 5.362, 16.107], [8.766, 5.766, 20.465], [2.866, 4.995, 17.244], [9.995, 7.463, 22.297], [2.026, 7.464, 22.502], [5.361, 4.549, 18.302], [10.044, 2.214, 24.256], [7.604, 9.213, 24.306], [7.604, 5.708, 24.311], [7.155, 8.824, 18.988], [6.161, 9.212, 22.784], [8.311, 4.067, 18.562], [6.126, 5.542, 20.659], [2.354, 2.212, 24.318], [10.048, 7.363, 20.076], [9.097, 0.57, 20.372], [3.487, 6.016, 19.681], [2.355, 9.212, 24.317], [10.259, 0.616, 18.772], [3.499, 7.462, 23.894], [7.276, 0.462, 22.49], [4.746, 3.969, 22.306], [2.026, 0.462, 22.504], [1.183, 8.69, 20.446], [0.913, 2.211, 22.786], [5.574, 2.443, 20.624], [4.377, 6.389, 17.615], [8.436, 2.349, 20.653], [10.045, 9.208, 24.256], [8.75, 7.458, 23.883], [9.61, 3.835, 20.192], [7.603, 2.209, 24.305], [5.144, 0.784, 19.692], [3.166, 8.656, 19.812], [0.912, 9.211, 22.785], [1.748, 5.122, 18.902], [7.276, 3.962, 22.492], [3.977, 3.436, 15.349], [0.494, 3.588, 18.667], [3.692, 8.209, 14.196], [7.273, 7.46, 22.498], [3.499, 3.962, 23.893], [10.045, 5.709, 24.253], [8.749, 3.959, 23.881], [0.772, 5.647, 20.629], [3.026, 3.3, 19.339], [4.796, 5.712, 24.268], [7.149, 0.317, 19.529], [2.353, 5.712, 24.313], [4.638, 4.26, 20.248], [8.677, 7.289, 18.38], [2.043, 3.784, 12.271], [4.798, 9.214, 24.263], [6.159, 5.709, 22.79], [7.453, 9.63, 17.239], [3.332, 8.08, 18.007], [0.636, 6.779, 18.221], [2.095, 7.412, 13.681], [0.711, 3.261, 14.844], [6.12, 7.171, 18.255], [10.366, 4.865, 10.807], [7.895, 1.868, 17.057], [6.631, 3.168, 11.622], [1.386, 9.018, 12.628], [7.425, 4.848, 14.823], [10.075, 7.008, 16.544], [3.234, 1.237, 13.173], [0.984, 10.118, 8.916], [2.489, 5.737, 14.627], [3.045, 0.192, 19.552]]}, "run_times": ["melt and quench of 2 cells with the learned potential PET-MAD, 64 runs (160 atoms): 2,134 to 6,205 s each on 4 vCPUs (AMD EPYC, Intel Xeon).", "r²SCAN relaxation, 126 runs (160 atoms): 122 to 906 s each on 16 vCPUs (AMD EPYC, Intel Xeon).", "HSE06 single point, 4 runs (160 atoms): 405 to 897 s each on 16 vCPUs (AMD EPYC, Intel Xeon)."]}